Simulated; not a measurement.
{"formula": "In2AlCrO6", "space_group": "R3", "property": "magnetic ordering temperature, exchange couplings and magnons", "method": {"name": "r²SCAN+U (U = 1 eV on Cr) fit to collinear orders' energies, with a classical Monte Carlo", "program": "The DFT code and UppASD 6.0.2", "known_error": "On oxides and fluorides with a U it was mostly too low, and came within a quarter of the measured ordering temperature for 7 of 9 in our first test but only 1 of 11 in a second, where it gave 0.1 to 2 times the measured one, and it was far too high for a ferromagnetic iodide."}, "notes": ["These values belong to the calculated collinear order, which may well not be the real one, and another order would have others.", "The couplings are from the energies of collinear orders, with the relaxed crystal held. 18 runs were made, in cells of up to 40 atoms. The k-meshes have 24 to 60 points.", "The model leaves out anisotropy, which can hold a collinear order against a small gain.", "The Curie–Weiss temperature is much rougher than an ordering temperature, and can have the wrong sign where couplings compete.", "A coupling's neighbours are the number of such pairs that an atom of its first site has, on average.", "With the same couplings, quantum spins S would have mean-field and Curie–Weiss temperatures (S + 1)/S times as large as these classical ones.", "With a U the couplings and magnons may still be too strong. Classical spins order too low, which can hide that in the temperature.", "The remaining notes are on the crystal's structure and ground state.", "In our tests on oxides, the gap in r²SCAN with a U missed measured ones by 0.5 eV on average, and was about as often too wide as too narrow.", "r²SCAN+U can choose the wrong magnetic order, or give one to a crystal that really has none."], "caution": "Some of these results are doubtful; see the notes after them.", "values": {"curie_temperature_K": null, "mean_field_temperature_K": null, "curie_weiss_temperature_K": 0.24, "model_keeps_the_order": false, "magnon_bandwidth_meV": null, "mean_spins_with_what_they_induce_μB": {"Cr": 3.0}, "chief_couplings": [{"pair": "Cr–Cr", "distance_Å": 5.2, "neighbours": 6, "J_meV": -0.15}, {"pair": "Cr–Cr", "distance_Å": 5.43, "neighbours": 6, "J_meV": 0.16}, {"pair": "Cr–Cr", "distance_Å": 7.52, "neighbours": 6, "J_meV": 0.01}, {"pair": "Cr–Cr", "distance_Å": 9.01, "neighbours": 6, "J_meV": -0.01}, {"pair": "Cr–Cr", "distance_Å": 9.14, "neighbours": 6, "J_meV": 0.0}]}, "structure": {"cell": {"a": 5.201, "c": 13.564}, "sites": [["In", "3a", 0, 0, 0], ["In", "3a", 0, 0, 0.5], ["Al", "3a", 0, 0, 0.2175], ["Cr", "3a", 0, 0, 0.7161], ["O", "9b", 0.0572, 0.3388, 0.2875], ["O", "9b", 0.0652, 0.7106, 0.7908]], "relaxed_in": "r²SCAN+U (U = 1 eV on Cr)", "starting_structure": "a calculated one from the Alexandria database"}, "ground_state": {"method": "r²SCAN+U", "program": "dft", "energy_above_hull_meV_per_atom": 53, "magnetic_order": "ferromagnetic", "kind_of_order_is_decided_in_this_method": false}, "notes_on_the_results": {"notes": ["They are fitted to E = −Σ J e·e over pairs of unit vectors, so a positive J favours parallel spins. There are 6 couplings, out to 9.1 Å, which take in those of longer bonds. Of the couplings, 1 is too small to tell from none, and taken as none. The fit misses the energies by 0.00 meV per spin, where those energies span 1.2 meV per spin. One of the orders lies 0.25 meV per spin below the calculated order.", "All of one atom's couplings add up to: Cr +0.06 meV.", "Cooled in UppASD, the model ends in a spiral or canted state, 0.27 meV per spin below this order. That gain is 89.4% of the cooled state's energy. In that state the Cr–Cr pairs at 5.20 Å that are parallel in this order have a mean cosine of −0.22, and the Cr–Cr pairs at 5.43 Å that are parallel in this order have a mean cosine of +0.43.", "In a classical Monte Carlo (UppASD) the cooled state orders at 0.84 K, against 2.3 K in mean field. Since that state isn't the collinear order that was calculated, neither of its temperatures is given as a value. In one direction the order has next to no stiffness, so the Monte Carlo's figure depends much on the shape of the sample that was simulated, and isn't given as a value.", "The remaining notes are on the crystal's structure and ground state.", "The magnetic order is undecided, since the lowest states are too close to rank with confidence.", "The gap depends on the order: in r²SCAN+U and on the same k-points, another state, with opposed spins and no net moment, has a gap that is 0.16 eV wider."]}, "run_times": {"this_property": ["r²SCAN+U single point, 2 runs (20 atoms, 49 k-points, spin-polarised): 13 s each on 4 vCPUs (AMD EPYC).", "r²SCAN+U single point, 16 runs (spin-polarised): from 9 s (20 atoms, 48 k-points) to 25 s (40 atoms, 30 k-points) on 16 vCPUs (AMD EPYC), summing to 4.7 min.", "UppASD, classical Heisenberg Monte Carlo temperature scan with the model's ground state (1 spin and 15 couplings per cell, supercells of some thousands of spins): 50 s on 16 vCPUs (AMD EPYC).", "Together these used 90 vCPU-minutes."]}}